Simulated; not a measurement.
{"formula": "TaHSe2", "space_group": "R3m", "property": "one free layer's structure and bands, and the energy to peel it off the crystal", "method": {"name": "r²SCAN+rVV10, with HSE06 for the gap that is marked so", "program": "dft", "known_error": "In our tests its exfoliation energies lay within the wide scatter of measurements for three crystals and 35% under the one measurement for a fourth, the gaps of 11 monolayers were on average a fifth narrower than tunnelling spectra give on a substrate (which itself narrows them), and the ionisation energies of three dichalcogenides were within 0.15 eV of the usual values on a substrate, so that with the narrow gaps their affinities came out 0.4 to 0.6 eV too large, while wide-gap BN's ionisation energy was 1.5 eV too small. Those tests were all without HSE06."}, "notes": ["The layer's other figures leave out spin–orbit coupling.", "The shortest contact between the crystal's layers is Se–Se.", "The layer was relaxed with about 14 Å of vacuum between its images, keeping its symmetry, and wasn't tested for distortions or unstable vibrations. Its cell is converged to about 0.3% by its stress, with any steps made between relaxations in fixed cells.", "The space group and the ground state are the bulk crystal's, as are the sizes of the errors in the later notes, though their warnings about the method hold for the layer too.", "The remaining notes are on the crystal's structure and ground state.", "The gap in r²SCAN+rVV10 is typically 20 to 30% too narrow, by our tests.", "With spin–orbit coupling a gap in r²SCAN+rVV10 is usually too narrow, so it needn't be nearer the real one than the gap without."], "caution": "Some of these results are doubtful; see the notes after them.", "structure": {"free_layer": {"layer_group_in_its_standard_setting": "p-6m2", "cell": {"a": 3.421, "b": 3.421, "gamma": 120.0}, "columns": ["element", "x", "y", "height_Å"], "atoms": [["Ta", 0.0, 0.0, 0.0], ["H", 0.3333, 0.6667, 0.0], ["Se", 0.6667, 0.3333, -1.744], ["Se", 0.6667, 0.3333, 1.744]], "relaxed_in": "r²SCAN+rVV10"}, "bulk_crystal": {"cell": {"a": 3.421, "c": 20.108}, "sites": [["Ta", "3a", 0, 0, 0], ["H", "3a", 0, 0, 0.3331], ["Se", "3a", 0, 0, 0.5798], ["Se", "3a", 0, 0, 0.7534]], "relaxed_in": "r²SCAN+rVV10", "starting_structure": "a calculated one from the Alexandria database"}}, "values": {"exfoliation_energy_meV_per_Å2": 21.2, "exfoliation_energy_meV_per_atom": 54, "layer_band_gap_eV": 2.79, "layer_gap_is_direct": null, "layer_least_direct_gap_eV": 2.87, "layer_least_direct_gap_at": "Γ", "layer_band_gap_hse06_eV": 3.25, "layer_band_gap_with_spin_orbit_eV": 2.56, "layer_ionisation_energy_eV": 6.46, "layer_electron_affinity_eV": 3.67, "layer_magnetic_order": "none", "layer_thickness_between_outermost_nuclei_Å": 3.49, "layer_strain_when_freed_percent": 0.0, "layer_spacing_in_the_crystal_Å": 6.7, "shortest_contact_between_layers_Å": 3.77}, "ground_state": {"method": "r²SCAN+rVV10", "program": "dft", "energy_above_hull_meV_per_atom": 0, "magnetic_order": "none"}, "notes_on_the_results": {"notes": ["The layer's gap comes out indirect, with its valence top at Γ and its conduction bottom at a point 0.5 of the way from Γ to K, but by under 0.1 eV, too little for the method to settle.", "In HSE06, by the DFT code, at the same positions and without spin–orbit coupling, the layer's gap is 3.25 eV, direct or nearly so. The crystal's gap in HSE06 is 2.30 eV.", "In the DFT code's r²SCAN+rVV10, the layer's gap is 2.56 eV with spin–orbit coupling and 2.79 eV without."]}, "run_times": {"this_property": ["r²SCAN+rVV10 single point, 5 runs (4 atoms): from 6 s (49 k-points, cell with vacuum) to 9 s (196 k-points) on 4 vCPUs (Intel Xeon), summing to 35 s.", "r²SCAN+rVV10 relaxation in a fixed cell, 2 runs (4 atoms, 49 k-points, cell with vacuum): 8 s (3 steps) and 8 s (4 steps) on 4 vCPUs (Intel Xeon).", "r²SCAN+rVV10 single point with band energies, 4 runs (4 atoms, 49 k-points, cell with vacuum): from 7 s (bands at 11 k-points) to 12 s (bands at 52 k-points) on 4 vCPUs (Intel Xeon), summing to 37 s.", "HSE06 single point with band energies, 2 runs (4 atoms): 9 s (196 k-points, bands at 4 k-points) and 34 s (98 k-points, bands at 6 k-points, cell with vacuum) on 16 vCPUs.", "r²SCAN+rVV10+SOC single point with band energies (4 atoms, 72 k-points, bands at 9 k-points, cell with vacuum): 13 s on 4 vCPUs (Intel Xeon).", "r²SCAN+rVV10+SOC single point with band energies (4 atoms, 72 k-points, with a search for the band edges over many further k-points, cell with vacuum): 5 s on 16 vCPUs (Intel Xeon).", "Together these used 20 vCPU-minutes."]}}